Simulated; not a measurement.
{"formula": "TeO2", "space_group": "Pbca", "property": "relaxed structure and formation energy", "method": {"name": "r²SCAN+rVV10", "program": "our DFT code", "known_error": "On layered crystals in our tests, it missed measured formation enthalpies by 0.08 eV per atom and volumes by 1.9% on average. Its competing phases and elements may have used one too. Put on one zero, their energies agreed within 0.13 meV per atom in nine of ten, but about one magnetic run in fifty ended in another state."}, "notes": ["A learned potential took the relaxation's first steps, and DFT finished it. No distortion of lower symmetry was looked for, except any that an order of spins or orbitals brings, so the crystal may be unstable against one.", "The values with spin–orbit coupling rest on a further run, with no atom moved. All the others leave it out. In our tests on six compounds, our DFT code and VASP differed by 0.01 eV per atom on average in the coupling's effect on the formation energy.", "The hull is built from a list of measured and predicted phases of these elements, in the same method. Most of those were relaxed by a learned potential and then loosely by DFT, which in a few left the potential's cell as it was.", "A label such as O1 counts that element's sites, in the structure's order.", "The formation energy is relative to trigonal Te and O₂ molecules.", "A real form can lie above another if it is made at high pressure or temperature. DFT can also misrank two forms, as r²SCAN puts rutile above anatase, and hcp Co above bcc.", "The gap in r²SCAN+rVV10 is typically 20 to 30% too narrow, by our tests."], "values": {"formation_energy_eV_per_atom": -1.114, "energy_above_hull_meV_per_atom": 7, "cohesive_energy_eV_per_atom": 3.85, "band_gap_eV": 2.56, "gap_is_direct": true, "least_direct_gap_eV": 2.56, "density_g_per_cm3": 5.8, "volume_Å3_per_atom": 15.23, "magnetic_order": "none", "formation_energy_with_spin_orbit_eV_per_atom": -1.095, "band_gap_with_spin_orbit_eV": 2.49, "least_direct_gap_with_spin_orbit_eV": 2.49, "dimensions_of_bonding": 2, "is_polar": false, "nearest_neighbours_Å": {"Te–O": 1.91}, "neighbours": {"Te": "4 O at 1.91 to 2.15 Å", "O1": "2 Te at 1.91 and 2.15 Å (104° apart)", "O2": "2 Te at 1.92 and 2.05 Å (140° apart)"}, "lowest_mixture_of_other_formulas": [{"formula": "Te4O9", "space_group": "R-3", "share_of_atoms": 0.963, "formation_energy_eV_per_atom": -1.097, "structure_is_from": "the Materials Project"}, {"formula": "Te", "share_of_atoms": 0.037}], "energy_above_that_mixture_meV_per_atom": -58}, "measured": ["Measured at an unlisted temperature: a = 5.464 Å, b = 5.607 Å and c = 12.035 Å (Beyer, Zeitschrift für Kristallographie 124, 228, 1967; COD 9008125). The relaxed volume is 0.9% smaller. In the measured cell, the relaxed fractional coordinates put every atom within 0.11 Å of its measured place.", "The measured enthalpy of formation is −1.108 eV per atom, at 298 K, by acid-solution calorimetry, taken here to be of the form with space group Pbca (Majzlan et al., Geochemistry, 2022).", "A measured enthalpy of formation is usually for about 298 K, and from the elements in their standard states. It includes zero-point motion and the heat that the compound and its elements take up from 0 K, which a calculated formation energy leaves out.", "Measured on TeO2 (P41212): cohesive energy 3.57 eV per atom (heats of formation).", "Measured: density 5.9 g/cm³ (tellurite).", "Measured: density 5.9 g/cm³ (orthorhombic, 298 K).", "Measured: density 5.751 g/cm³ (tellurite, 298 K, X-ray cell volume).", "Measured: formation enthalpy -1.12 eV/atom (orthorhombic).", "Measured: formation enthalpy -323 kJ/mol (orthorhombic).", "Measured: optical gap 3.7 eV (optical absorption).", "Measured: volume 15.36 Å³/atom (diffraction)."], "structure": {"cell": {"a": 5.359, "b": 5.61, "c": 12.159}, "sites": [["Te", "8c", 0.0205, 0.123, 0.1177], ["O", "8c", 0.139, 0.1697, 0.9715], ["O", "8c", 0.2137, 0.0808, 0.6666]], "relaxed_in": "r²SCAN+rVV10", "before_relaxation": {"source": "a measured one from the Crystallography Open Database", "space_group": "Pbca", "cell": {"a": 5.464, "b": 5.607, "c": 12.035}, "sites": [["Te", "8c", 0.0255, 0.1219, 0.1182], ["O", "8c", 0.137, 0.178, 0.973], ["O", "8c", 0.222, 0.086, 0.674]]}}, "notes_on_the_results": {"notes": ["Through its 4 O, Te shares an edge with 1 Te, and corners with 2 Te (Te–O–Te 140°).", "The strongest bonds, judged by their lengths, form layers, and the shortest contact between those is Te–O at 3.12 Å.", "The crystal lies 7 meV per atom above another structure of this formula, a measured one (COD 1530871) in space group P4_32_12, whose strongest bonds, judged by their lengths, form a three-dimensional network. That structure has a formation energy of −1.121 eV per atom and 14.6 Å³ per atom, and is listed with 12 atoms in its primitive cell. On its own mesh of k-points, that structure's gap is 3.5 eV in r²SCAN+rVV10.", "No moments survive from a start with parallel spins.", "The band gap is direct, at Γ."]}, "run_times": {"relaxation_and_ground_state": ["Our DFT code, r²SCAN+rVV10 single point (24 atoms, 24 k-points, spin-polarised): 3 s on one H100 GPU.", "Our DFT code, r²SCAN+rVV10 single point (24 atoms, 18 k-points): 5 s on 4 vCPUs (AMD EPYC).", "Our DFT code, r²SCAN+rVV10 relaxation (24 atoms, 24 k-points, 12 steps): 48 s on 4 vCPUs (Intel Xeon 6975P-C).", "Our DFT code, r²SCAN+rVV10 relaxation (24 atoms, 100 k-points, 2 steps): 9 s on 16 vCPUs (AMD EPYC).", "Our DFT code, r²SCAN+rVV10 single point with band energies (24 atoms, 24 k-points, bands at 70 k-points): 9 s on 16 vCPUs (AMD EPYC).", "Our DFT code, r²SCAN+rVV10 single point with band energies (24 atoms, 24 k-points, bands at 4 k-points): 8 s on 4 vCPUs (AMD EPYC).", "Our DFT code, r²SCAN+rVV10+SOC single point with band energies (24 atoms, 18 k-points, bands at 13 k-points): 11 s on 16 vCPUs (AMD EPYC).", "Together these used 12 vCPU-minutes and 3 s of an H100."]}}